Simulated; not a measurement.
{"formula": "UAs2", "space_group": "P4/nmm", "property": "relaxed structure and ground state", "method": {"name": "SCAN", "program": "VASP 6.6.1", "in_general": "The crystal is relaxed with density functional theory in VASP, a plane-wave PAW code, using SCAN, a meta-GGA functional, with spin. DFT starts from a learned potential's guess (PET-MAD or PET-OMat) where that lies near the starting structure, and from the starting structure too where the guess goes far. A few collinear magnetic orders are tried wherever a moment survives, and the relaxation keeps the starting symmetry unless such an order lowers it. All this is at 0 K, for perfectly ordered crystals, without zero-point energy, spin–orbit coupling, a Hubbard U or long-range dispersion forces. VASP gives the energies, forces and stresses, and our own optimiser moves the atoms and the cell, with the stress corrected for the finite cutoff.", "caveats": ["The moments on uranium are the spins alone, without the orbital moment, which opposes the spin and is usually as large or larger. The real moments on uranium, and their order, may be quite different, and in many such metals they vanish.", "Spin–orbit coupling, which is left out, splits the 5f bands of uranium, and DFT can miss strong correlation in them, so the real states at the Fermi level may be quite different.", "In our first four compounds of uranium, SCAN in VASP lay unusually far from r²SCAN, by 0.6 to 0.9 eV per U and 3 to 5% in volume. We haven't checked whether that comes from the functional or from its PAW file, which was made for PBE."]}, "notes": ["The moments on uranium are the spins alone, without the orbital moment, which opposes the spin and is usually as large or larger. The real moments on uranium, and their order, may be quite different, and in many such metals they vanish.", "Uranium has no stable isotope, so this crystal is radioactive."], "structure": {"origin_choice": 2, "cell": {"a": 3.921, "c": 8.054}, "sites": [["U", "2c", 0.25, 0.25, 0.2817], ["As", "2a", 0.75, 0.25, 0], ["As", "2c", 0.25, 0.25, 0.6404]], "relaxed_in": "SCAN", "starting_structure": "a measured one from the Crystallography Open Database", "before_relaxation": {"space_group": "P4/nmm", "origin_choice": 2, "cell": {"a": 3.954, "c": 8.116}, "sites": [["U", "2c", 0.25, 0.25, 0.2827], ["As", "2a", 0.75, 0.25, 0], ["As", "2c", 0.25, 0.25, 0.641]]}}, "values": {"volume_Å3_per_atom": 20.63, "density_g_per_cm3": 10.4, "formation_energy_eV_per_atom": -0.628, "band_gap_eV": 0.0, "magnetic_order": "antiferromagnetic", "net_spin_moment_μB_per_formula_unit": 0.0, "largest_atomic_spin_moment_μB": 1.66}, "measured": ["Measured at an unlisted temperature: a = 3.954 Å and c = 8.116 Å (Journal de Physique (Paris) 26, 561, 1965; COD 1541347). The relaxed volume is 2.4% smaller. In the measured cell, the relaxed fractional coordinates put every atom within 0.01 Å of its measured place."], "notes_on_the_results": {"notes": ["Relaxed UAs₂: space group P4/nmm, 6 atoms in the primitive cell, 20.63 Å³ per atom, 10.40 g/cm³", "Neighbours: U has 9 As (4 at 2.84, 1 at 2.89 and 4 at 3.00 Å). As1 has 4 As at 2.77 Å and 4 U at 3.00 Å. As2 has 5 U (4 at 2.84 and 1 at 2.89 Å). The shortest U–U distance is 3.92 Å.", "Formation energy: −0.628 eV per atom, from α-U (space group Cmcm) and grey As (space group R-3m).", "Magnetism: antiferromagnetic, with no net moment. Spins are parallel out to 4.48 Å, and opposed in all of the U–U pairs at 5.32 Å and in none at 5.54 Å. The spins form (001) layers 3.5 to 4.5 Å apart, two up and two down. The moments within atomic spheres, whose radii are about 0.4 of each atom's shortest bond and so grow with it, are U ±1.66, As2 ±0.18 μB.", "This is the lowest state found from eight collinear starts. On the structure relaxed from parallel spins, rougher runs with fewer k-points give the states these energies in meV per U, by the share of U–U pairs that are opposed: this order (none at 3.91 Å, none at 4.48 Å and all at 5.32 Å), −5.0; parallel, 0; none at 3.91 Å, all at 4.48 Å and none at 5.32 Å, +3.1; none at 3.91 Å, all at 4.48 Å and all at 5.32 Å, +3.4; all at 3.91 Å, half at 4.48 Å and half at 5.32 Å, +75. With each relaxed and with the full k-points, this state lies 6.3 meV per U below parallel spins. The list leaves out further states, from +40 up.", "Band gap (SCAN): none, so it is a metal. The density of states at the Fermi level, averaged over about 0.1 eV, is 1.67 per eV per atom. Spin–orbit coupling, which is left out, splits the 5f bands of uranium, and DFT can miss strong correlation in them, so the real states at the Fermi level may be quite different."]}, "run_times": {"this_calculation": ["VASP, SCAN single point, 9 runs (light settings): from 3.6 min (6 atoms, 75 k-points, spin-polarised) to 17 min (12 atoms, 96 k-points, spin-polarised) on 4 vCPUs (AMD EPYC), summing to 75 min.", "VASP, SCAN single point, 5 runs (spin-polarised): from 4.1 min (6 atoms, 392 k-points) to 50 min (24 atoms, 64 k-points, light settings) on 16 vCPUs, summing to 75 min.", "The learned potential PET-OMat, finite-difference Hessian to precondition DFT's relaxation, 4 runs: from 10 s (6 atoms) to 13 s (12 atoms) on 4 vCPUs (AMD EPYC), summing to 46 s.", "VASP, SCAN relaxation, 4 runs (spin-polarised): from 5.7 min (6 atoms, 192 k-points, 4 steps) to 31 min (12 atoms, 84 k-points, 5 steps) on 16 vCPUs, summing to 60 min.", "VASP, SCAN single point with band energies (12 atoms, 196 k-points, bands at 75 k-points, spin-polarised): 18 min on 16 vCPUs (Intel Xeon).", "Together these used 46 vCPU-hours."]}}